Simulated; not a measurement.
{"formula": "CsRb2SbCl6", "space_group": "R3", "property": "band gap", "method": {"name": "HSE06, without phonons or spin–orbit coupling, but for the values that name the coupling", "program": "dft"}, "notes": ["The change that spin–orbit coupling makes to the gap is from HSE06 made self-consistent with it.", "Coordinates of k are in the reciprocal axes of the conventional cell."], "values": {"band_gap_eV": 4.52, "gap_type": "indirect, but nearly direct", "valence_top_at": "zone-boundary point k = (0.5, 0, 0.5)", "conduction_bottom_at": "zone-boundary point k = (0, 0, 1.5)", "least_direct_gap_eV": 4.54, "least_direct_gap_at": "zone-boundary point k = (0, 0, 1.5)", "band_gap_with_spin_orbit_eV": 4.23, "gap_type_with_spin_orbit": "direct, or nearly so", "least_direct_gap_with_spin_orbit_eV": 4.23}, "structure": {"cell": {"a": 8.091, "c": 19.445}, "sites": [["Cs", "3a", 0, 0, 0], ["Rb", "3a", 0, 0, 0.2185], ["Rb", "3a", 0, 0, 0.7338], ["Sb", "3a", 0, 0, 0.5137], ["Cl", "9b", 0.0084, 0.7518, 0.5968], ["Cl", "9b", 0.0624, 0.3536, 0.1111]], "relaxed_in": "r²SCAN+rVV10", "starting_structure": "a calculated one from the Alexandria database"}, "ground_state": {"method": "r²SCAN+rVV10", "program": "dft", "energy_above_hull_meV_per_atom": 61, "band_gap_eV": 3.94, "band_gap_with_spin_orbit_eV": 3.66, "magnetic_order": "none"}, "notes_on_the_results": {"on_the_method": {"known_error": "In our tests on ten ionic halides to which it gave 4 to 6 eV, HSE06 was 1.1 to 2.6 eV narrower than the measured band gap."}}, "run_times": {"this_property": ["HSE06 single point with band energies, 2 runs (10 atoms, 16 k-points, bands at 3 k-points): 26 to 30 s each on 16 vCPUs (Intel Xeon).", "HSE06+SOC single point with band energies (10 atoms, 16 k-points, bands at 3 k-points): 4.5 min on 16 vCPUs (Intel Xeon).", "Together these used 87 vCPU-minutes."]}}